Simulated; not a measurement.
{"formula": "MnCu3Au2", "space_group": "Fddd", "property": "magnetic ground state among collinear orders", "method": {"name": "r²SCAN", "program": "dft", "known_error": "On metals of V to Ni other than oxides and halides in our tests, it told rightly whether a magnet has a net moment or is an antiferromagnet in 82 of 96, made strong magnets' net moments 14% too large on average, and gave moments to 13 of 22 that have no magnetic order. Its competing phases and elements may have used any of our builds. Put on one zero, their energies agreed within 0.13 meV per atom in nine of ten, but about one magnetic run in fifty ended in another state."}, "notes": ["The moments are spins alone, and a site's is that within a sphere whose radius is about 0.4 of its atom's shortest bond.", "A label such as Cu1 counts that element's sites, in the structure's order.", "The values with spin–orbit coupling rest on a further run, with no atom moved and the spins started along c. All the others leave it out.", "The crystal's relaxation began in space group C2/c with 12 atoms in the primitive cell, and ended within 0.03 Å of the higher symmetry of space group Fddd.", "Plain r²SCAN's moments in the antiferromagnetic metals that we tested were about right where the measured ones are large, but 1 to 2 μB too high where those are about 2 μB or less. Plain r²SCAN also gives moments, small or large, to many metals that have no magnetic order."], "caution": "Some of these results are doubtful; see the notes after them.", "values": {"magnetic_order": "antiferromagnetic", "kind_of_order_is_decided_in_this_method": true, "net_moment_μB_per_formula_unit": 0.0, "site_moments_μB": {"Mn": [4.1, -4.1], "Cu1": [0.04, -0.04], "Au": [0.05, -0.05]}, "with_spin_orbit": {"sizes_of_spin_moments_μB": {"Mn": 4.08}}, "without_it_on_the_same_k_points": {"sizes_of_spin_moments_μB": {"Mn": 4.09}}, "list_of_orders": [{"order": "parallel spins", "energy_meV_per_magnetic_atom": 0}, {"order": "the ground state's order (spins opposed in half of the Mn–Mn pairs at 4.67 Å, half at 4.68 Å and half at 7.25 Å)", "energy_meV_per_magnetic_atom": 4.8}, {"order": "spins opposed in half of the Mn–Mn pairs at 4.67 Å, all at 4.68 Å and half at 7.25 Å", "energy_meV_per_magnetic_atom": 11.1}, {"order": "spins opposed in all of the Mn–Mn pairs at 4.67 Å, half at 4.68 Å and none at 7.25 Å", "energy_meV_per_magnetic_atom": 11.2}]}, "structure": {"origin_choice": 2, "cell": {"a": 5.354, "b": 7.871, "c": 16.117}, "sites": [["Mn", "8a", 0.125, 0.125, 0.125], ["Cu", "8b", 0.125, 0.125, 0.625], ["Cu", "16g", 0.125, 0.125, 0.4645], ["Au", "16g", 0.125, 0.125, 0.2983]], "relaxed_in": "r²SCAN", "starting_structure": "a calculated one from the Alexandria database"}, "ground_state": {"method": "r²SCAN", "program": "dft", "energy_above_hull_meV_per_atom": 45}, "notes_on_the_results": {"notes": ["By their coarse meshes of k-points, the list's energies can be several meV off.", "Spins are opposed in half of the Mn–Mn pairs at 4.68 Å and in none at 4.76 Å. The spins form (001) layers 4.0 Å apart, two up and two down.", "This is the lowest state found from 11 collinear starts. The list's distances and energies, per Mn, are from rougher runs with fewer k-points, on the structure relaxed from parallel spins. With the two compared states relaxed and with the full k-points, this state lies 6.2 meV per Mn below parallel spins. The list leaves out further states, from +13.3 up."]}}